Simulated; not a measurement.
{"formula": "MgRhCu2", "space_group": "F-43m", "property": "plasma frequency and Fermi velocity", "method": {"name": "r²SCAN", "program": "The DFT code and BoltzTraP2 26.3.1", "known_error": "In our tests on 28 metals, its plasma frequencies missed the measured ones by 13% in the median and were mostly too high, most of all in the magnets Fe and FeSn, at 1.7 and 2.6 times the measured."}, "notes": ["BoltzTraP2 interpolated the bands from 145 irreducible k-points. The sums over the Fermi surface are at 300 K, without spin–orbit coupling. The plasma frequency is Drude's, unscreened. All electrons are taken to have one mean free path λ, which isn't calculated. Correlations that make electrons heavier are left out."], "values": {"plasma_frequency_eV": 5.28, "rms_fermi_velocity_1e5_m_per_s": 7.8, "resistivity_times_mean_free_path_1e-16_ohm_m2": 14.0}, "structure": {"cell": {"a": 5.961}, "sites": [["Mg", "4a", 0, 0, 0], ["Rh", "4c", 0.25, 0.25, 0.25], ["Cu", "4b", 0.5, 0.5, 0.5], ["Cu", "4d", 0.75, 0.75, 0.75]], "relaxed_in": "r²SCAN", "starting_structure": "a calculated one from the Alexandria database"}, "ground_state": {"method": "r²SCAN", "program": "dft", "energy_above_hull_meV_per_atom": 90, "magnetic_order": "none"}, "notes_on_the_results": {"notes": ["On their own k-mesh, these sums have 0.23 states per eV and atom at the Fermi level."]}, "run_times": {"this_property": ["r²SCAN single point with band energies, 3 runs (4 atoms, 1,024 k-points): from 15 s (bands at 56 k-points) to 23 s (bands at 320 k-points) on 4 vCPUs (Intel Xeon), summing to 58 s.", "BoltzTraP2, band interpolation and Boltzmann transport, 2 runs (4 atoms, 3 bands): 11 s (145 irreducible k-points) and 13 s (56 irreducible k-points) on 4 vCPUs (AMD EPYC).", "Together these used 5.5 vCPU-minutes."]}}